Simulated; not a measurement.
{"formula": "Cu3B7O13Br", "space_group": "F-43c", "property": "dielectric response", "method": {"name": "r²SCAN finite displacements for the vibrations and the Born charges, by forces and Berry phases, and HSE06 perturbation theory for the electronic permittivity, at 0 K, in its magnetic order and averaged over that order's domains", "program": "dft", "known_error": "In our tests of this method on magnetic insulators in which HSE06 gave a value, most of them with a U, the electronic permittivity was typically 5% from the measured one (12 crystals, whose mean errors reached 10%), and the static one typically 7% (15, many measured at room temperature, whose mean errors reached 21%)."}, "notes": ["Perturbation theory here doesn't take r²SCAN with spin, so the electronic permittivity is HSE06's, on the same structure.", "The indices and the reflectance, at normal incidence, hold well below the gap and above the vibrations, and the polarisability is by Clausius and Mossotti's relation.", "Tensors have x along a and y in the plane of a and b, and a Born tensor is that of the atom at its site's listed position, with a row for each direction of the field. An element's sites are numbered in the structure's order.", "The listed frequencies are harmonic, at Γ and transverse, with each degenerate set given once. Stability away from Γ wasn't calculated.", "The remaining notes are on the crystal's structure and ground state.", "r²SCAN can choose the wrong magnetic order, or give one to a crystal that really has none."], "caution": "Some of these results are doubtful; see the notes after them.", "values": {"static_permittivity": null, "electronic_permittivity": 3.43, "ionic_permittivity": null, "refractive_index": 1.85, "principal_refractive_indices": [1.852, 1.852, 1.852], "birefringence": 0.0, "reflectance_below_the_gap": 0.089, "electronic_polarisability_Å3_per_formula_unit": 22.8, "static_permittivity_tensor": null, "electronic_permittivity_tensor": [[3.43, 0, 0], [0, 3.43, 0], [0, 0, 3.43]], "born_charges_e": [{"site": "Cu", "mean": 2.32, "tensor": [[2.43, 0, 0], [0, 2.26, 0], [0, 0, 2.26]]}, {"site": "B1", "mean": 2.46, "tensor": [[2.2, 0, 0], [0, 2.59, -0.01], [0, 0.01, 2.59]]}, {"site": "B2", "mean": 2.65, "tensor": [[2.65, 0.15, -0.08], [-0.08, 2.65, 0.15], [0.15, -0.08, 2.65]]}, {"site": "O1", "mean": -2.23}, {"site": "O2", "mean": -1.78, "tensor": [[-1.38, 0.06, 0.53], [0.03, -2.05, -0.02], [0.51, 0.11, -1.92]]}, {"site": "Br", "mean": -1.3}], "infrared_active_frequencies_cm-1": [26, 118, 199, 221, 240, 296, 381, 447, 494, 577, 613, 680, 804, 886, 967, 979, 1056, 1106, 1176], "permittivity_that_each_adds": null, "other_optical_frequencies_cm-1": [76, 92, 148, 184, 197, 247, 271, 335, 353, 380, 400, 404, 415, 463, 478, 514, 558, 594, 602, 619, 639, 680, 722, 743, 819, 876, 887, 926, 965, 974, 1001, 1052, 1055, 1157, 1163, 1167, 1234, 1249], "highest_polar_longitudinal_frequency_cm-1": 1275}, "structure": {"cell": {"a": 11.952}, "sites": [["Cu", "24c", 0, 0.25, 0.25], ["B", "24d", 0.25, 0, 0], ["B", "32e", 0.081, 0.081, 0.081], ["O", "8a", 0, 0, 0], ["O", "96h", 0.0172, 0.0991, 0.1803], ["Br", "8b", 0.25, 0.25, 0.25]], "relaxed_in": "r²SCAN", "starting_structure": "a measured one from the Crystallography Open Database"}, "ground_state": {"method": "r²SCAN", "program": "dft", "energy_above_hull_meV_per_atom": 0, "magnetic_order": "antiferromagnetic"}, "notes_on_the_results": {"notes": ["Those differ slightly, which adds to the error of any difference between the runs, and can by itself fail a check.", "The static permittivity is too unsure to count as a result. It rests on a polar vibration so soft, at 26 cm⁻¹, that a small error in the forces would change it by more than a fifth. As calculated, the static permittivity would be 35.2. The polar vibrations' mean frequency, weighted by what each adds and taken over inverse squares, is only roughly 28 cm⁻¹.", "The lowest optical vibration's kinetic energy is 71% Cu and 26% Br, and the highest one's 74% B and 26% O.", "Where the gap without exact exchange is narrow or closed, as it is here, HSE06's electronic permittivity can be far off.", "For comparison, the crystal was relaxed again and calculated wholly in PBEsol, with a U of 7 eV on Cu. Its volume there is 0.1% smaller. Its gap on the k-mesh is then 1.31 eV. That gives a mean electronic permittivity of 4.10 and no firm static one, with the lowest vibration at 48i cm⁻¹. That relaxation, and any run in PBEsol with phonons or Berry phases, count in this record's times, but not in its values.", "The remaining notes are on the crystal's structure and ground state.", "Without a U, the gap in r²SCAN of a compound with moments on an open d shell can be several times too narrow."]}, "run_times": {"this_property": ["r²SCAN finite-difference Γ-point phonons with their ground state (48 atoms, 4×4×4 k-mesh, spin-polarised): 65 min on 16 vCPUs (Intel Xeon).", "r²SCAN single point with Berry-phase polarisation, 49 runs (48 atoms, 5×5×5 k-mesh, spin-polarised): 65 s to 5.8 min each on 16 vCPUs, summing to 2.0 h.", "HSE06 single point (48 atoms, 3×3×3 k-mesh, spin-polarised): 3.6 min on 16 vCPUs (Intel Xeon).", "HSE06 DFPT permittivity and Born charges with their ground state (48 atoms, 3×3×3 k-mesh, further k-points of its own for the field's response, spin-polarised): 11 min on 32 vCPUs (AMD EPYC).", "r²SCAN finite-difference Γ-point phonons with their ground state (48 atoms, 6×6×6 k-mesh, spin-polarised): 11 h on 16 vCPUs (Intel Xeon).", "PBEsol+U single point, 2 runs (48 atoms, 3×3×3 k-mesh, spin-polarised): 36 to 42 s each on 4 vCPUs (AMD EPYC).", "PBEsol+U search for the lowest filling of the orbitals (48 atoms, 2×2×2 k-mesh, spin-polarised, light settings): 52 s on 16 vCPUs (AMD EPYC).", "PBEsol+U relaxation, 2 runs (48 atoms, spin-polarised): 28 s (3×3×3 k-mesh, 6 steps) and 54 s (5×5×5 k-mesh, 2 steps) on 16 vCPUs (AMD EPYC).", "PBEsol+U single point with band energies, 2 runs (48 atoms, 5×5×5 k-mesh, spin-polarised): 57 s (bands at 25 k-points) and 75 s (bands at 43 k-points) on 16 vCPUs (AMD EPYC).", "PBEsol+U DFPT Γ-point phonons, permittivity and Born charges with their ground state (48 atoms, 4×4×4 k-mesh, further k-points of its own for the field's response, spin-polarised): 13 min on 16 vCPUs (Intel Xeon).", "Together these used 230 vCPU-hours."]}}